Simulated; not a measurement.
{"material": "amorphous SiO₂/largely crystalline HfO₂ with an oxide layer of Li, at 10.9×10¹⁴ cations/cm²", "family": "thinner and thicker dipole layers between amorphous silica and largely crystalline hafnia", "design": {"dopant": "Li", "codopant": null, "share": 50, "cations": 12}, "added_cations_1e14_per_cm2": {"Li": 10.88}, "method": "Learned potentials made this structure. NEP89 quenched the two films, and PET-MAD relaxed them, and then, with every mass set to 25 u, melted the middle of the stack at 5000 K, held it at 3200 K for 4.5 ps, cooled it to 1400 K in 9 ps and then to 100 K, and relaxed it. r²SCAN at 500 eV (PAW, Γ point, dipole correction) then relaxed it for up to 12 steps, towards 0.12 eV/Å. Atoms tagged 0 stayed where the potentials put them, and those tagged 2 moved as one body. The undoped stacks' and crystalline oxides' values were calculated beforehand in the DFT code, with the same PAW files. A threshold shift is the vacuum step of a blank, which is the same stack with a layer of HfO₂, less this stack's. The blank's layer has as many cations as this one. What HSE06 adds to the blank is taken from a blank with eight. No cell was tested for whether bonds still join the silica to the hafnia.", "check_against_measurements": "At this dose the method failed its check. With La, Al and Y, mean shifts from the blank were 0.37 V off, where predicting no shift gives 0.29, though the three came out in the measured order. From the stack with no layer, which wasn't the check's zero, they were 0.20 V off. The measured values were interpolated or scaled from other doses, and the other elements and quantities are unchecked at this one. No measured shift was compared for Li.", "limits": "There is no silicon channel, gate metal or fixed charge, and the layer was put at the interface by hand. The potentials have no explicit long-range electrostatics. PET-MAD's energies favour large dipoles more than r²SCAN's do, so it probably exaggerates differences between layers. The slab's free faces can set its gap. The melt's height is fixed by an assumed volume for each oxide, which the added thickness mostly repeats.", "note": "This is one small glass. Its step scatters from glass to glass by 0.6 to 1.2 V, depending on the layer, so only the mean of many is a prediction. A state's shares are as the DFT code divides it among the atoms, and another division would give other shares.", "zero_of_the_shifts": "The blank only adds HfO₂ to HfO₂, which should shift nothing, yet its vacuum step lies 0.41 ± 0.05 V from that of the stack with no layer, for an unknown cause. So the zero of these shifts is unsure by about that much, and those from the blank were mostly more negative than the measured ones.", "threshold_shift_of_all_cells_V": {"mean": -1.073, "standard_error": 0.085, "cells": 125, "mean_from_the_stack_with_no_layer": -0.671}, "r2SCAN": {"vacuum_step_hafnia_less_silica_eV": -0.545, "slab_gap_eV": 4.157, "highest_filled_state_shares": {"O": 0.93, "Si": 0.03, "Hf": 0.01, "Li": 0.02}, "lowest_empty_state_shares": {"O": 0.42, "Si": 0.0, "Hf": 0.56, "Li": 0.01}, "threshold_shift_V": -1.004, "largest_force_left_eV_per_angstrom": 0.105, "dopants": {"Li": {"effective_coordination_number": 3.08, "oxygen_bond_angstrom": 1.965, "share_of_its_oxygens_on_Si": 0.68, "share_of_its_oxygens_on_Hf": 0.56}}, "Si_O_Si_bridges": 39, "oxygens_on_one_Si": 19, "O_O_bonds": 0}, "structure_from_the_learned_potentials": {"cell_angstrom": [10.5, 10.5, 28.0], "elements": "O Si O Si O O O Si O O Si Si O O Si Si O Si O Si O O O O O O Si O O Si Si O Si O O O O O O O O O Si O Si Si Si Si O O O O O O O O Si Si O O O O Si Si O O Si O O O O Si O O Hf O Hf O O O O O O O Hf Hf O Hf O O O O O O O O O O O Hf O Hf O O O Hf Hf O Hf O Hf O O O O Hf O O O O O Hf Hf Hf O Hf O Hf O O O O O Hf Hf O Hf Hf Hf O Hf O Hf O Li O Li Li Li O Li Li Li O Li Li Li O O Li O Li", "tags": "100110101110011100010110001110011100100000011001011110001000101100111110121121111111111222122111222222212111222122212121222111112221211222211122111111111111111111", "positions_angstrom": [[5.944, 2.07, 9.75], [8.084, 5.656, 6.59], [2.458, 1.23, 7.786], [2.29, 2.397, 15.042], [4.023, 6.067, 9.898], [4.621, 7.228, 5.495], [3.66, 1.495, 11.092], [8.967, 0.831, 7.174], [3.743, 7.621, 11.994], [5.825, 8.17, 10.619], [2.145, 1.979, 11.022], [7.81, 8.662, 6.791], [7.625, 8.585, 8.425], [8.594, 7.363, 10.535], [3.101, 6.342, 11.207], [6.583, 9.174, 9.574], [8.011, 5.58, 8.218], [2.859, 3.557, 5.757], [8.404, 7.239, 6.263], [8.675, 8.829, 11.299], [5.014, 1.647, 7.233], [7.645, 9.879, 10.566], [2.114, 3.17, 9.866], [6.356, 9.006, 6.159], [0.539, 3.223, 7.955], [4.599, 8.04, 7.958], [5.27, 1.836, 11.261], [8.927, 4.754, 10.451], [5.451, 3.355, 11.785], [5.016, 5.669, 5.909], [3.93, 6.607, 8.385], [5.816, 5.986, 12.187], [1.213, 7.386, 9.179], [2.967, 5.078, 12.172], [9.648, 1.973, 6.226], [4.716, 5.544, 7.487], [1.272, 0.813, 10.267], [10.43, 6.488, 8.942], [6.643, 5.344, 5.825], [5.637, 10.237, 8.748], [2.336, 6.854, 8.142], [2.965, 3.714, 7.368], [6.07, 1.26, 8.38], [0.573, 1.735, 14.925], [5.412, 7.558, 12.105], [10.417, 3.417, 6.436], [4.815, 8.59, 6.429], [1.977, 9.932, 14.601], [9.85, 0.458, 8.469], [10.067, 9.612, 10.955], [6.393, 3.715, 14.275], [1.392, 2.474, 12.312], [1.69, 7.05, 10.73], [3.967, 4.629, 5.162], [7.546, 1.38, 7.732], [0.984, 8.976, 9.034], [7.596, 4.188, 15.279], [3.644, 0.997, 6.644], [3.87, 9.921, 6.214], [9.304, 4.615, 6.205], [9.153, 1.022, 16.674], [1.226, 3.705, 5.453], [8.938, 6.07, 9.558], [9.843, 2.252, 15.832], [8.76, 9.914, 6.386], [3.258, 1.998, 5.397], [0.238, 10.263, 9.637], [5.729, 8.286, 13.523], [5.787, 0.674, 12.181], [8.451, 8.774, 12.867], [6.928, 3.42, 16.643], [2.073, 2.758, 8.321], [0.97, 9.752, 13.365], [3.248, 9.115, 21.016], [8.947, 9.515, 17.276], [1.431, 5.227, 18.936], [1.495, 8.001, 21.302], [2.523, 2.437, 16.705], [3.142, 10.469, 18.42], [4.325, 5.867, 14.679], [1.185, 9.596, 15.97], [6.094, 0.45, 14.88], [5.124, 2.908, 19.218], [7.151, 9.765, 18.006], [3.482, 1.876, 18.458], [3.199, 6.441, 18.686], [3.886, 2.945, 14.452], [10.246, 0.088, 22.404], [8.495, 4.186, 22.831], [4.994, 4.185, 22.838], [8.714, 7.812, 18.729], [8.497, 1.38, 22.779], [1.498, 9.44, 22.828], [5.98, 8.035, 16.451], [8.943, 8.456, 15.695], [1.497, 7.762, 19.125], [10.245, 9.116, 21.015], [8.494, 9.438, 22.83], [4.995, 6.628, 22.781], [3.247, 5.335, 22.407], [10.243, 1.338, 20.82], [3.248, 0.085, 22.407], [1.493, 6.629, 22.773], [1.513, 2.417, 19.17], [1.492, 1.381, 22.777], [10.202, 1.681, 18.684], [10.132, 6.174, 18.742], [4.822, 7.85, 19.207], [6.746, 0.086, 22.407], [3.248, 3.866, 21.016], [8.494, 2.75, 21.305], [8.62, 4.978, 18.822], [6.742, 3.866, 21.017], [3.247, 1.339, 20.825], [4.996, 9.436, 22.834], [1.561, 4.453, 16.928], [6.74, 6.589, 20.825], [3.249, 8.95, 14.398], [6.743, 9.117, 21.015], [6.032, 5.694, 18.189], [10.245, 6.588, 20.82], [8.494, 8.001, 21.304], [6.744, 5.334, 22.408], [4.42, 7.64, 15.319], [8.364, 2.374, 19.168], [1.883, 9.22, 17.783], [10.409, 3.09, 17.133], [6.553, 7.601, 18.304], [1.498, 4.187, 22.83], [3.247, 6.589, 20.823], [4.999, 1.379, 22.783], [0.087, 10.195, 18.393], [8.497, 6.627, 22.774], [4.728, 4.533, 13.267], [5.503, 2.138, 15.482], [10.247, 3.864, 21.015], [4.996, 7.998, 21.306], [1.497, 2.75, 21.303], [10.247, 5.335, 22.404], [0.23, 5.998, 16.812], [6.887, 4.005, 18.614], [3.405, 4.984, 17.403], [4.995, 2.748, 21.307], [6.744, 1.34, 20.823], [9.409, 6.605, 15.708], [3.148, 7.725, 17.021], [6.951, 10.174, 13.232], [6.762, 0.843, 19.01], [9.825, 9.03, 14.1], [2.791, 0.856, 14.586], [4.7, 10.357, 13.572], [6.941, 4.543, 11.122], [1.495, 4.182, 13.056], [7.91, 5.717, 15.257], [7.506, 7.687, 14.482], [10.315, 3.72, 9.848], [0.45, 1.081, 13.099], [8.855, 3.166, 14.943], [5.01, 1.357, 17.195], [1.903, 8.683, 12.123], [1.652, 3.963, 14.926], [5.896, 10.119, 16.624]]}, "structure_after_r2SCAN": {"cell_angstrom": [10.5, 10.5, 28.0], "elements": "O Si O Si O O O Si O O Si Si O O Si Si O Si O Si O O O O O O Si O O Si Si O Si O O O O O O O O O Si O Si Si Si Si O O O O O O O O Si Si O O O O Si Si O O Si O O O O Si O O Hf O Hf O O O O O O O Hf Hf O Hf O O O O O O O O O O O Hf O Hf O O O Hf Hf O Hf O Hf O O O O Hf O O O O O Hf Hf Hf O Hf O Hf O O O O O Hf Hf O Hf Hf Hf O Hf O Hf O Li O Li Li Li O Li Li Li O Li Li Li O O Li O Li", "tags": "100110101110011100010110001110011100100000011001011110001000101100111110121121111111111222122111222222212111222122212121222111112221211222211122111111111111111111", "positions_angstrom": [[5.906, 2.105, 9.729], [8.084, 5.656, 6.59], [2.458, 1.23, 7.786], [2.672, 2.613, 15.081], [4.052, 6.099, 9.903], [4.621, 7.228, 5.495], [3.663, 1.574, 11.17], [8.967, 0.831, 7.174], [3.818, 7.692, 11.99], [5.85, 8.201, 10.578], [2.151, 2.046, 11.007], [7.81, 8.662, 6.791], [7.625, 8.585, 8.425], [8.622, 7.384, 10.528], [3.161, 6.404, 11.223], [6.614, 9.205, 9.568], [8.011, 5.58, 8.218], [2.859, 3.557, 5.757], [8.404, 7.239, 6.263], [8.731, 8.848, 11.285], [5.014, 1.647, 7.233], [7.681, 9.894, 10.567], [2.17, 3.22, 9.841], [6.356, 9.006, 6.159], [0.539, 3.223, 7.955], [4.599, 8.04, 7.958], [5.289, 1.924, 11.268], [8.944, 4.774, 10.468], [5.514, 3.425, 11.832], [5.016, 5.669, 5.909], [3.93, 6.607, 8.385], [5.93, 6.086, 12.162], [1.22, 7.385, 9.192], [3.094, 5.167, 12.23], [9.648, 1.973, 6.226], [4.716, 5.544, 7.487], [1.305, 0.866, 10.227], [10.43, 6.488, 8.942], [6.643, 5.344, 5.825], [5.637, 10.237, 8.748], [2.336, 6.854, 8.142], [2.965, 3.714, 7.368], [6.07, 1.26, 8.38], [0.94, 2.043, 14.953], [5.493, 7.645, 12.081], [10.417, 3.417, 6.436], [4.815, 8.59, 6.429], [2.211, 10.167, 14.576], [9.85, 0.458, 8.469], [10.109, 9.655, 10.956], [6.756, 4.06, 14.203], [1.337, 2.632, 12.22], [1.733, 7.066, 10.737], [3.967, 4.629, 5.162], [7.546, 1.38, 7.732], [0.984, 8.976, 9.034], [7.98, 4.536, 15.188], [3.644, 0.997, 6.644], [3.87, 9.921, 6.214], [9.304, 4.615, 6.205], [9.506, 1.4, 16.649], [1.226, 3.705, 5.453], [8.941, 6.076, 9.556], [10.21, 2.621, 15.821], [8.76, 9.914, 6.386], [3.258, 1.998, 5.397], [0.271, 10.288, 9.629], [5.875, 8.424, 13.449], [5.844, 0.746, 12.144], [8.556, 8.811, 12.858], [7.388, 3.792, 16.585], [2.073, 2.758, 8.321], [1.163, 10.002, 13.367], [3.739, 9.511, 20.97], [9.399, 9.874, 17.207], [1.892, 5.606, 18.882], [1.986, 8.397, 21.256], [2.885, 2.681, 16.726], [3.598, 10.819, 18.367], [4.554, 6.098, 14.677], [1.49, 9.885, 15.991], [6.448, 0.672, 14.821], [5.615, 3.268, 19.171], [7.584, 10.088, 17.91], [3.951, 2.226, 18.447], [3.682, 6.779, 18.643], [4.312, 3.08, 14.548], [10.737, 0.484, 22.359], [8.986, 4.581, 22.785], [5.485, 4.581, 22.792], [9.201, 8.194, 18.652], [8.988, 1.776, 22.734], [1.989, 9.835, 22.783], [6.321, 8.297, 16.369], [9.307, 8.776, 15.658], [1.967, 8.14, 19.108], [10.736, 9.511, 20.97], [8.985, 9.833, 22.785], [5.486, 7.024, 22.735], [3.738, 5.731, 22.361], [10.734, 1.734, 20.774], [3.739, 0.48, 22.362], [1.984, 7.025, 22.728], [1.988, 2.828, 19.127], [1.983, 1.777, 22.731], [10.68, 2.056, 18.658], [10.598, 6.56, 18.692], [5.308, 8.226, 19.145], [7.237, 0.482, 22.361], [3.739, 4.261, 20.97], [8.985, 3.146, 21.259], [9.077, 5.382, 18.786], [7.233, 4.262, 20.971], [3.738, 1.734, 20.779], [5.487, 9.832, 22.788], [2.009, 4.776, 16.906], [7.231, 6.985, 20.779], [3.456, 9.157, 14.347], [7.234, 9.513, 20.969], [6.457, 6.037, 18.167], [10.736, 6.984, 20.775], [8.985, 8.397, 21.259], [7.235, 5.73, 22.363], [4.735, 7.894, 15.245], [8.856, 2.768, 19.128], [2.318, 9.574, 17.768], [10.81, 3.471, 17.093], [7.007, 7.947, 18.214], [1.989, 4.583, 22.785], [3.738, 6.984, 20.777], [5.49, 1.775, 22.737], [0.541, 10.589, 18.359], [8.988, 7.022, 22.729], [4.888, 4.701, 13.306], [6.021, 2.4, 15.444], [10.738, 4.259, 20.97], [5.487, 8.394, 21.26], [1.988, 3.146, 21.257], [10.738, 5.731, 22.358], [0.691, 6.331, 16.751], [7.358, 4.369, 18.564], [3.866, 5.268, 17.401], [5.486, 3.144, 21.262], [7.235, 1.736, 20.777], [9.844, 6.949, 15.666], [3.538, 8.048, 16.993], [7.015, 10.206, 13.153], [7.239, 1.2, 18.945], [9.984, 9.258, 13.965], [3.063, 1.078, 14.508], [4.787, 10.735, 13.632], [7.093, 4.586, 11.255], [1.596, 4.287, 13.072], [8.329, 6.06, 15.172], [7.812, 7.88, 14.522], [10.375, 3.739, 9.966], [0.594, 1.325, 13.227], [9.255, 3.515, 14.866], [5.464, 1.705, 17.155], [2.18, 8.875, 12.193], [2.12, 4.199, 14.888], [6.27, 10.381, 16.579]]}, "run_times": ["melt and quench of 2 cells with the learned potential PET-MAD, 64 runs (162 atoms): 2,382 to 5,534 s each on 4 vCPUs (AMD EPYC, Intel Xeon).", "r²SCAN relaxation, 125 runs (162 atoms): 84 to 815 s each on 16 vCPUs (AMD EPYC, Intel Xeon).", "HSE06 single point, 4 runs (162 atoms): 413 to 590 s each on 16 vCPUs (AMD EPYC)."]}